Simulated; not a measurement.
{"material": "amorphous SiO₂/largely crystalline HfO₂ with an oxide layer of 75% Y and 25% Ti", "family": "dipole layers between amorphous silica and largely crystalline hafnia", "design": {"dopant": "Ti", "codopant": "Y", "share": 75}, "added_cations_1e14_per_cm2": {"Ti": 1.81, "Y": 5.44}, "method": "Learned potentials made this structure. NEP89 quenched the two films, and PET-MAD relaxed them, and then, with every mass set to 25 u, melted the middle of the stack at 5000 K, held it at 3200 K for 4.5 ps, cooled it to 1400 K in 9 ps and then to 100 K, and relaxed it. r²SCAN at 500 eV (PAW, Γ point, dipole correction) then relaxed it for up to 12 steps, towards 0.12 eV/Å. Atoms tagged 0 stayed where the potentials put them, and those tagged 2 moved as one body. The undoped stacks' and crystalline oxides' values were calculated beforehand in the DFT code, with the same PAW files. A threshold shift is the vacuum step of a blank, which is the same stack with a layer of HfO₂, less this stack's.", "check_against_measurements": "This method missed its check: for six elements, differences between mean shifts were 0.32 V off, where 0.25 was allowed and predicting no change gives 0.44. That supports a large change's direction, and not its size. The other quantities are unchecked. Measured with Ti alone, in other stacks: about +0.25 V for 1 nm of its oxide (Maeng et al., Applied Physics Letters 96, 082905, 2010). Measured with Y alone, in other stacks: −0.14 V for 0.1 nm of its oxide, and −0.22 V for 0.7 nm (Zheng et al., IEEE Transactions on Electron Devices, 2022).", "limits": "There is no silicon channel, gate metal or fixed charge, and the layer was put at the interface by hand. The potentials have no explicit long-range electrostatics. PET-MAD's energies favour large dipoles more than r²SCAN's do, so it probably exaggerates differences between layers. The slab's free faces can set its gap. The melt's height is fixed by an assumed volume for each oxide, which the added thickness mostly repeats.", "note": "This is one small glass. Its step scatters from glass to glass by 0.6 to 1.2 V, depending on the layer, so only the mean of many is a prediction. A state's shares are as the DFT code divides it among the atoms, and another division would give other shares.", "zero_of_the_shifts": "The blank only adds HfO₂ to HfO₂, which should shift nothing, yet its vacuum step lies 0.26 ± 0.05 V from that of the stack with no layer, for an unknown cause. So the zero of these shifts is unsure by about that much, and those from the blank were mostly more negative than the measured ones. This layer's mean shift is negative from the blank and positive from the stack with no layer, so the calculation doesn't show which way it moves a threshold.", "threshold_shift_of_all_cells_V": {"mean": -0.217, "standard_error": 0.07, "cells": 128, "mean_from_the_stack_with_no_layer": 0.047}, "r2SCAN": {"vacuum_step_hafnia_less_silica_eV": -0.384, "slab_gap_eV": 2.543, "highest_filled_state_shares": {"Si": 0.0, "O": 0.95, "Hf": 0.05, "Y": 0.0, "Ti": 0.0}, "lowest_empty_state_shares": {"Si": 0.0, "O": 0.19, "Hf": 0.04, "Y": 0.02, "Ti": 0.76}, "threshold_shift_V": -1.125, "largest_force_left_eV_per_angstrom": 1.011, "dopants": {"Ti": {"effective_coordination_number": 4.59, "oxygen_bond_angstrom": 1.89, "share_of_its_oxygens_on_Si": 0.2, "share_of_its_oxygens_on_Hf": 0.7}, "Y": {"effective_coordination_number": 5.08, "oxygen_bond_angstrom": 2.259, "share_of_its_oxygens_on_Si": 0.38, "share_of_its_oxygens_on_Hf": 0.73}}, "Si_O_Si_bridges": 40, "oxygens_on_one_Si": 15, "O_O_bonds": 0}, "structure_from_the_learned_potentials": {"cell_angstrom": [10.5, 10.5, 29.0], "elements": "Si O O O O O O Si O Si O O Si O Si Si O O O O O O O Si O Si Si Si O Si O O Si O Si O O O Si Si O O O O O O Si Si O O O O O O Si Si O O O O O Si Si O O O O Si O Si O Si O Hf Hf O Hf Hf Hf O O Hf Hf O O Hf Hf O Hf O O O O O O O Hf O Hf Hf O O O Hf O O O O O O Hf O O Hf O O O Hf O O O Hf O O O Hf O Hf O O O O O O O Hf Hf O Hf Hf O O O O O O Y O Y Y O O O Y Y O O O Ti O O O Y Ti O", "tags": "000101010101000101100110101010011100000101101001111000110010110010111110122221212221221211212122211112212211221111111222222112211121212112212111111111111111111111111", "positions_angstrom": [[4.192, 7.309, 6.246], [10.113, 2.678, 6.922], [5.676, 0.878, 5.124], [0.286, 6.994, 10.543], [7.445, 2.252, 6.629], [3.8, 7.578, 12.002], [2.158, 2.069, 6.4], [4.396, 9.001, 11.48], [2.629, 6.923, 6.018], [10.27, 1.603, 11.415], [1.363, 6.406, 8.346], [0.546, 9.036, 8.633], [7.486, 5.762, 8.58], [6.693, 7.176, 8.467], [5.198, 10.013, 5.943], [8.358, 0.31, 9.79], [8.448, 8.192, 6.379], [7.865, 5.061, 10.02], [7.585, 3.854, 12.442], [10.499, 6.681, 5.979], [5.989, 3.708, 5.256], [3.599, 2.597, 13.206], [8.844, 7.745, 12.25], [3.377, 1.341, 7.196], [9.67, 4.308, 17.575], [1.363, 6.176, 6.718], [0.92, 7.512, 14.614], [5.959, 2.256, 6.006], [5.736, 1.323, 13.033], [1.162, 3.162, 7.082], [6.44, 9.789, 6.964], [5.966, 6.165, 12.693], [0.672, 7.616, 9.136], [9.53, 0.258, 10.896], [8.837, 1.728, 7.226], [5.156, 6.067, 5.886], [8.263, 9.516, 8.782], [6.666, 4.734, 7.626], [5.213, 7.354, 9.084], [3.358, 8.831, 15.985], [4.788, 8.552, 5.34], [3.783, 4.942, 12.261], [4.944, 6.125, 10.133], [4.737, 2.256, 7.106], [7.081, 0.514, 10.836], [1.644, 3.34, 8.637], [6.424, 5.077, 6.032], [6.719, 0.191, 12.403], [7.635, 10.17, 13.608], [3.096, 3.103, 10.686], [9.506, 2.983, 10.924], [8.926, 6.031, 7.897], [8.643, 1.626, 8.834], [3.774, 10.405, 6.612], [2.828, 3.604, 12.201], [8.591, 4.267, 11.257], [4.245, 7.67, 7.843], [7.83, 5.786, 5.531], [4.905, 8.724, 9.962], [1.404, 4.589, 6.395], [0.784, 7.03, 13.086], [10.104, 6.848, 11.992], [8.938, 6.659, 6.386], [8.978, 0.225, 6.614], [0.972, 6.129, 15.549], [2.813, 1.052, 8.693], [9.581, 5.282, 12.137], [2.196, 2.215, 9.657], [1.166, 1.522, 10.637], [4.657, 6.223, 11.758], [5.826, 9.254, 12.265], [8.029, 9.513, 7.172], [7.843, 9.148, 20.299], [9.575, 1.516, 23.45], [4.327, 9.349, 22.348], [0.829, 7.91, 23.873], [6.076, 1.514, 23.45], [9.131, 2.154, 17.049], [9.575, 6.765, 23.448], [4.662, 1.554, 15.831], [2.577, 8.232, 22.056], [7.825, 9.352, 22.352], [2.577, 6.762, 23.446], [4.469, 4.101, 20.196], [0.823, 5.469, 23.815], [0.826, 4.098, 22.347], [9.575, 4.338, 19.603], [7.821, 5.472, 23.822], [0.458, 0.829, 19.464], [0.803, 9.276, 20.19], [7.827, 2.664, 23.876], [8.435, 6.048, 15.96], [6.077, 2.984, 22.06], [7.232, 6.938, 19.097], [7.828, 7.913, 23.876], [4.326, 7.91, 23.874], [7.825, 4.102, 22.35], [6.169, 5.156, 17.581], [10.133, 6.351, 17.159], [3.878, 0.644, 13.793], [0.774, 8.05, 17.74], [2.576, 2.982, 22.055], [4.324, 2.661, 23.874], [5.964, 8.581, 19.675], [7.821, 0.223, 23.824], [9.564, 0.263, 21.865], [10.139, 8.34, 15.126], [7.128, 2.078, 17.283], [0.829, 2.66, 23.874], [2.572, 0.258, 21.864], [2.716, 3.808, 19.378], [9.966, 6.318, 19.227], [4.719, 6.894, 19.563], [2.711, 1.62, 16.811], [1.899, 3.239, 15.836], [2.867, 9.981, 17.04], [8.691, 0.301, 16.181], [0.827, 9.348, 22.348], [9.575, 8.237, 22.061], [6.072, 0.262, 21.864], [0.823, 0.22, 23.817], [4.326, 4.1, 22.347], [2.573, 5.508, 21.863], [7.029, 3.523, 15.041], [9.601, 10.104, 18.624], [6.076, 6.762, 23.449], [6.07, 5.511, 21.862], [6.016, 5.363, 19.65], [4.651, 4.499, 15.216], [2.268, 5.488, 18.398], [4.327, 0.219, 23.82], [9.58, 2.227, 19.087], [6.077, 8.235, 22.061], [2.162, 1.823, 18.889], [9.564, 5.512, 21.863], [5.699, 3.404, 16.596], [9.511, 8.317, 19.599], [9.576, 2.986, 22.061], [2.576, 1.513, 23.447], [10.199, 9.607, 16.729], [4.326, 5.468, 23.819], [3.626, 7.478, 16.833], [2.105, 0.964, 14.758], [0.885, 3.875, 20.264], [4.495, 9.552, 15.01], [8.826, 7.99, 17.497], [7.205, 7.986, 13.518], [9.891, 2.87, 15.219], [5.604, 3.728, 13.396], [8.754, 4.467, 14.365], [1.413, 3.792, 12.947], [3.489, 10.2, 12.041], [7.691, 4.246, 20.188], [6.491, 10.428, 16.14], [2.77, 7.883, 19.058], [4.185, 9.303, 20.145], [0.556, 0.974, 17.179], [10.496, 1.572, 12.998], [1.013, 2.478, 14.297], [6.192, 9.098, 17.808], [3.811, 3.327, 17.613], [2.243, 8.401, 14.838], [2.965, 5.236, 16.324], [7.16, 7.092, 17.062], [6.726, 8.051, 15.621]]}, "structure_after_r2SCAN": {"cell_angstrom": [10.5, 10.5, 29.0], "elements": "Si O O O O O O Si O Si O O Si O Si Si O O O O O O O Si O Si Si Si O Si O O Si O Si O O O Si Si O O O O O O Si Si O O O O O O Si Si O O O O O Si Si O O O O Si O Si O Si O Hf Hf O Hf Hf Hf O O Hf Hf O O Hf Hf O Hf O O O O O O O Hf O Hf Hf O O O Hf O O O O O O Hf O O Hf O O O Hf O O O Hf O O O Hf O Hf O O O O O O O Hf Hf O Hf Hf O O O O O O Y O Y Y O O O Y Y O O O Ti O O O Y Ti O", "tags": "000101010101000101100110101010011100000101101001111000110010110010111110122221212221221211212122211112212211221111111222222112211121212112212111111111111111111111111", "positions_angstrom": [[4.192, 7.309, 6.246], [10.113, 2.678, 6.922], [5.676, 0.878, 5.124], [0.376, 7.663, 10.518], [7.445, 2.252, 6.629], [3.935, 7.685, 11.974], [2.158, 2.069, 6.4], [4.623, 9.065, 11.46], [2.629, 6.923, 6.018], [10.409, 1.54, 11.401], [1.363, 6.406, 8.346], [0.551, 9.006, 8.107], [7.486, 5.762, 8.58], [6.693, 7.176, 8.467], [5.198, 10.013, 5.943], [8.495, 0.294, 9.766], [8.448, 8.192, 6.379], [7.886, 4.979, 9.956], [8.097, 4.221, 12.431], [10.499, 6.681, 5.979], [5.989, 3.708, 5.256], [4.121, 2.629, 12.984], [9.142, 7.104, 12.661], [3.377, 1.341, 7.196], [10.173, 4.224, 17.514], [1.363, 6.176, 6.718], [1.446, 7.328, 14.402], [5.959, 2.256, 6.006], [6.24, 1.266, 13.151], [1.162, 3.162, 7.082], [6.44, 9.789, 6.964], [6.021, 6.129, 12.56], [0.733, 7.775, 8.964], [9.77, 0.198, 10.745], [8.837, 1.728, 7.226], [5.156, 6.067, 5.886], [8.263, 9.516, 8.782], [6.666, 4.734, 7.626], [5.213, 7.354, 9.084], [3.757, 8.701, 15.79], [4.788, 8.552, 5.34], [3.75, 5.045, 12.241], [4.887, 6.12, 10.087], [4.737, 2.256, 7.106], [7.322, 0.488, 10.891], [1.644, 3.34, 8.637], [6.424, 5.077, 6.032], [7.047, 0.059, 12.442], [7.976, 9.902, 13.566], [3.277, 3.148, 10.58], [9.552, 2.834, 10.874], [8.926, 6.031, 7.897], [8.643, 1.626, 8.834], [3.774, 10.405, 6.612], [3.098, 3.557, 12.139], [8.923, 4.302, 11.053], [4.245, 7.67, 7.843], [7.83, 5.786, 5.531], [5.033, 8.753, 9.923], [1.404, 4.589, 6.395], [1.209, 6.756, 12.898], [10.477, 6.723, 11.836], [8.938, 6.659, 6.386], [8.978, 0.225, 6.614], [1.366, 5.986, 15.392], [2.813, 1.052, 8.693], [10.25, 5.214, 11.284], [2.293, 2.259, 9.652], [1.353, 1.584, 10.728], [4.655, 6.262, 11.717], [6.093, 9.182, 12.208], [8.029, 9.513, 7.172], [8.33, 9.087, 20.122], [10.052, 1.45, 23.29], [4.804, 9.284, 22.189], [1.306, 7.844, 23.714], [6.553, 1.448, 23.291], [9.573, 2.025, 16.976], [10.052, 6.7, 23.289], [4.98, 1.539, 15.699], [3.054, 8.167, 21.897], [8.302, 9.286, 22.192], [3.054, 6.696, 23.286], [4.931, 4.072, 20.025], [1.3, 5.404, 23.656], [1.303, 4.033, 22.188], [10.035, 4.255, 19.503], [8.298, 5.406, 23.663], [0.896, 0.798, 19.469], [1.3, 9.207, 20.071], [8.304, 2.598, 23.716], [8.977, 5.927, 15.905], [6.554, 2.919, 21.901], [7.648, 6.929, 18.878], [8.304, 7.848, 23.717], [4.803, 7.845, 23.715], [8.302, 4.036, 22.19], [6.653, 5.037, 17.456], [10.693, 6.26, 17.124], [4.31, 0.712, 13.775], [1.271, 7.952, 17.692], [3.053, 2.916, 21.896], [4.801, 2.595, 23.715], [6.421, 8.622, 19.474], [8.298, 0.157, 23.665], [10.041, 0.197, 21.705], [10.882, 8.393, 14.951], [7.539, 1.984, 16.992], [1.306, 2.595, 23.714], [3.049, 0.192, 21.704], [3.168, 3.749, 19.234], [10.414, 6.25, 19.166], [5.192, 6.866, 19.424], [3.051, 1.625, 16.684], [2.291, 3.177, 15.68], [2.861, 9.869, 16.579], [9.251, 0.162, 16.12], [1.304, 9.283, 22.188], [10.052, 8.171, 21.901], [6.548, 0.196, 21.705], [1.3, 0.154, 23.658], [4.803, 4.034, 22.188], [3.05, 5.442, 21.703], [7.423, 3.637, 14.882], [10.204, 10.058, 18.477], [6.554, 6.697, 23.29], [6.547, 5.445, 21.703], [6.468, 5.333, 19.528], [5.046, 4.475, 15.07], [2.609, 5.412, 18.249], [4.804, 0.154, 23.66], [9.981, 2.127, 19.019], [6.554, 8.17, 21.901], [2.613, 1.748, 18.777], [10.041, 5.446, 21.704], [6.109, 3.346, 16.427], [10.002, 8.263, 19.435], [10.053, 2.921, 21.901], [3.053, 1.447, 23.288], [10.931, 9.583, 16.595], [4.803, 5.403, 23.659], [4.056, 7.486, 16.822], [2.444, 0.935, 14.524], [1.352, 3.75, 20.122], [4.913, 9.517, 14.921], [9.366, 7.895, 17.344], [7.324, 7.767, 13.509], [10.206, 2.826, 15.185], [6.033, 3.86, 13.243], [9.24, 4.504, 14.294], [1.675, 3.55, 12.906], [3.85, 10.351, 11.99], [8.14, 4.215, 20.04], [7.028, 10.4, 15.973], [3.22, 7.78, 19.056], [4.627, 9.257, 20.016], [0.994, 1.067, 17.01], [10.569, 1.462, 12.987], [1.237, 2.319, 14.234], [6.536, 9.41, 17.74], [4.206, 3.324, 17.459], [2.941, 7.936, 14.535], [3.389, 5.225, 16.195], [7.733, 6.852, 16.945], [7.054, 7.828, 15.629]]}, "run_times": ["melt and quench of 2 cells with the learned potential PET-MAD, 64 runs (165 atoms): 2,120 to 9,281 s each on 4 vCPUs (AMD EPYC, Intel Xeon).", "r²SCAN relaxation, 128 runs (165 atoms): 113 to 1,138 s each on 16 vCPUs (AMD EPYC, Intel Xeon).", "HSE06 single point, 4 runs (165 atoms): 720 to 931 s each on 16 vCPUs (Intel Xeon)."]}